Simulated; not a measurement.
{"formula": "Tl3CrF6", "space_group": "P2_1/c", "property": "magnetic ground state among collinear orders", "method": {"name": "r²SCAN+U (U = 1 eV on Cr)", "program": "dft", "known_error": "On oxides and halides with a U in our tests, it told rightly whether a magnet has a net moment or is an antiferromagnet in 158 of 184, missed measured ordered moments by 0.3 μB on average, and gave an order to 10 of 11 that really have none. Its competing phases and elements may have used any of our builds. Put on one zero, their energies agreed within 0.13 meV per atom in nine of ten, but about one magnetic run in fifty ended in another state."}, "notes": ["The moments are spins alone, and a site's is that within a sphere whose radius is about 0.4 of its atom's shortest bond.", "The values with spin–orbit coupling rest on a further run, with no atom moved and the spins started along c. All the others leave it out.", "In our tests on five chlorides and bromides, the gap in r²SCAN with a U was up to 1.5 eV too narrow. We have tested no fluoride, whose gap may be several eV too narrow.", "With spin–orbit coupling a gap in r²SCAN+U is usually too narrow, so it needn't be nearer the real one than the gap without."], "caution": "Some of these results are doubtful; see the notes after them.", "values": {"magnetic_order": "ferromagnetic", "kind_of_order_is_decided_in_this_method": false, "net_moment_μB_per_formula_unit": 3.0, "magnetisation_T": 0.19, "site_moments_μB": {"Cr": 2.41}, "with_spin_orbit": {"sizes_of_spin_moments_μB": {"Cr": 2.41}, "net_spin_moment_μB_per_formula_unit": 3.0}, "without_it_on_the_same_k_points": {"sizes_of_spin_moments_μB": {"Cr": 2.41}, "net_spin_moment_μB_per_formula_unit": 3.0}}, "structure": {"cell": {"a": 5.907, "b": 6.792, "c": 10.654, "beta": 122.13}, "sites": [["Tl", "2a", 0, 0, 0], ["Tl", "4e", 0.25, 0.034, 0.7395], ["Cr", "2d", 0.5, 0, 0.5], ["F", "4e", 0.227, 0.653, 0.0013], ["F", "4e", 0.2522, 0.068, 0.2963], ["F", "4e", 0.3837, 0.2225, 0.5621]], "relaxed_in": "r²SCAN+U (U = 1 eV on Cr)", "starting_structure": "a guess, made by putting other elements into another crystal's structure, and relaxing or resizing it with learned potentials"}, "ground_state": {"method": "r²SCAN+U", "program": "dft", "energy_above_hull_meV_per_atom": 0}, "notes_on_the_results": {"notes": ["The lowest orders that were compared lie within 1 meV per magnetic atom of each other, so in this method the crystal would order only below about 10 K, if at all, unless other pairs of spins couple more strongly.", "The magnetic order is undecided, since the lowest states are too close to rank with confidence. One of them has opposed spins and no net moment, and the values are for another.", "This is the lowest state found from nine collinear starts. The gap depends on the order: in r²SCAN+U and on the same k-points, another state, with opposed spins and no net moment, has a gap that is 0.12 eV wider."]}}